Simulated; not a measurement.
{"formula": "BeGeP2", "space_group": "I-42d", "property": "surface energy and band edges", "of": {"face": "(1 0 1)", "termination": "half a plane of P, with Be at 0.58 Å beneath it as cut"}, "method": {"name": "r²SCAN on a slab, with HSE06 for the band edges that are marked so", "program": "dft", "known_error": "In our tests on ten faces, ionisation energies were on average 0.4 eV off in HSE06 and 0.8 in r²SCAN, and up to 1.1 and 1.7 too low (MgO), and seven faces' affinities 0.3 and 0.4 eV off on average, and up to 0.9 and 1.2; the surface energy is untested."}, "notes": ["The band edges are the crystal's own, and leave out the face's states in the gap.", "The cut leaves half of one plane on each side, and a face that ends in a whole plane can have very different values.", "The cut breaks 10.0 Be–P (2.17 Å) and 3.3 Ge–P (2.33 Å) bonds per nm², for the two new faces together.", "The slab is bare and stoichiometric. A learned potential (PET-OMat) chose its cut and starting positions, from which r²SCAN relaxed it, with its middle held. A reconstruction may have been missed.", "The remaining notes are on the crystal's structure and ground state.", "The gap in r²SCAN is typically 20 to 30% too narrow, by our tests."], "caution": "Some of these results are doubtful; see the notes after them.", "structure": {"cell": {"a": 5.185, "c": 10.399}, "sites": [["Be", "4a", 0, 0, 0], ["Ge", "4b", 0, 0, 0.5], ["P", "8d", 0.2245, 0.25, 0.125]], "relaxed_in": "r²SCAN", "starting_structure": "a calculated one from the Materials Project", "slab": {"atoms": 80, "thickness_A": 23.2, "surface_cell": {"a": 5.18, "b": 11.62, "gamma": 90.0}}}, "values": {"surface_energy_J_per_m2": 1.31, "ionisation_energy_eV": 5.05, "electron_affinity_eV": 3.91, "ionisation_energy_hse06_eV": 5.28, "electron_affinity_hse06_eV": 3.67, "gap_at_face_eV": 0.91, "empty_surface_states_below_conduction_bottom_eV": 0.23, "tensile_surface_stress_averaged_over_directions_N_per_m": 3.1, "outer_atoms_move_out_from_slab_middle_A": {"P": -0.18}}, "ground_state": {"method": "r²SCAN", "program": "dft", "energy_above_hull_meV_per_atom": 0, "magnetic_order": "none"}, "notes_on_the_results": {"notes": ["Relaxing forms new P–P bonds of 2.37 Å.", "It moves Be atoms by up to 1.0 Å, so the values are of a face that has rearranged, and may no longer end as it was cut.", "Another cut of this face gives 1.45 J/m², as the mean of its two sides.", "Another cut of this face gives 1.28 J/m², as the mean of its two sides.", "Another cut of this face, which the learned potential puts about as low or lower, wasn't calculated to the end or failed a check."]}, "run_times": {"this_property": ["The learned potential PET-OMat, first guess at the structure, which DFT may not use (8 atoms): 8 s on 4 vCPUs (AMD EPYC).", "The learned potential PET-OMat, screening and relaxations of candidate slabs, 3 runs (at most 128 atoms): from 69 s (1 face) to 3.4 min (13 faces) on 16 vCPUs, summing to 5.8 min.", "r²SCAN relaxation in a fixed cell, 11 runs (cell with vacuum): from 15 s (24 atoms, 9 k-points, 5 steps) to 1.9 min (40 atoms, 42 k-points, 7 steps) on 16 vCPUs (AMD EPYC), summing to 8.1 min.", "r²SCAN single point, 12 runs: from 8 s (8 atoms, 112 k-points) to 88 s (8 atoms, 1,386 k-points) on 4 vCPUs (AMD EPYC), summing to 5.2 min.", "r²SCAN single point, 24 runs: from 8 s (24 atoms, 16 k-points, cell with vacuum) to 3.5 min (80 atoms, 54 k-points, cell with vacuum) on 16 vCPUs (AMD EPYC), summing to 23 min.", "r²SCAN single point with band energies, 4 runs (cell with vacuum): from 52 s (40 atoms, 25 k-points, bands at 20 k-points) to 1.9 min (80 atoms, 15 k-points, bands at 17 k-points) on 16 vCPUs (AMD EPYC), summing to 5.8 min.", "r²SCAN single point with band energies, 2 runs (8 atoms, bands at 1 k-point): 6 s (75 k-points) and 7 s (147 k-points) on 4 vCPUs (AMD EPYC).", "HSE06 single point with band energies (8 atoms, 147 k-points, bands at 1 k-point): 17 s on 16 vCPUs (AMD EPYC).", "HSE06 single point, 5 runs (cell with vacuum): from 2.4 min (24 atoms, 9 k-points) to 40 min (48 atoms, 8 k-points) on 16 vCPUs (AMD EPYC), summing to 79 min.", "Together these used 33 vCPU-hours.", "These runs were for 7 cuts of its faces together."]}}